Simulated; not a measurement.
{"formula": "Mo2C", "space_group": "Pbcn", "property": "vacancy", "of": {"defect": "Mo vacancy", "charge": 0}, "method": {"name": "r²SCAN supercell, relaxed in a fixed cell", "program": "dft", "known_error": "In 25 pure metals the vacancy's energy was 0.3 eV from the measured one on average and up to 1.1 eV off; no alloy or metallic compound was checked, and of magnetic compounds only two oxides, whose O vacancies were 0.3 and 0.9 eV too high."}, "notes": ["It is in a supercell of 48 atoms that repeats every 9.3 Å.", "In the compound the chemical potential of Mo is at most its element's, and wherever it is lower, the vacancy costs less by as much."], "structure": {"cell": {"a": 4.722, "b": 6.056, "c": 5.209}, "sites": [["Mo", "8d", 0.2455, 0.1223, 0.0794], ["C", "4c", 0, 0.3776, 0.25]], "relaxed_in": "r²SCAN", "starting_structure": "a calculated one from the Materials Project"}, "values": {"formation_energy_with_its_atom_put_in_its_element_eV": 2.53, "the_same_with_no_atom_moved_eV": 2.89, "element_as": "bcc Mo (space group Im-3m)", "change_of_net_moment_muB": 0.0}, "ground_state": {"method": "r²SCAN", "program": "dft", "energy_above_hull_meV_per_atom": 0, "magnetic_order": "none"}, "notes_on_the_results": {"notes": ["Relaxing moves the nearest atoms: 3 C by 0.06 Å inwards on average.", "A learned potential (PET-OMat) gave DFT its first guess, and found no other low minimum by pushing the atoms around this vacancy."]}, "run_times": {"this_property": ["The learned potential PET-OMat, relaxations of a supercell with a vacancy (47 atoms, 1 defect position): 26 s on 16 vCPUs (AMD EPYC).", "r²SCAN relaxation in a fixed cell, 2 runs (3×3×3 k-mesh): 1.9 min (48 atoms, 4 steps) and 5.8 min (47 atoms, 6 steps) on 16 vCPUs (AMD EPYC).", "r²SCAN single point, 5 runs: from 12 s (12 atoms, 1,024 k-points) to 11 min (47 atoms, 256 k-points) on 16 vCPUs, summing to 16 min.", "r²SCAN single point (12 atoms, 108 k-points): 4 s on 4 vCPUs (AMD EPYC).", "Together these used 6.3 vCPU-hours.", "Its runs, timed or not, include those on the perfect crystal, but not any shared ones behind its element's energy."]}}